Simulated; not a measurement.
{"formula": "TlSnVBr6", "space_group": "P312", "property": "Bader charges", "method": {"name": "r²SCAN+U+rVV10 (U = 1 eV on V), with Bader's analysis of the density", "program": "our DFT code", "known_error": "In our tests on over 100 crystals, our DFT code's and VASP's mean charges of an element differed by 0.01 e in the median, and by about 0.3 e at most, in perchlorates, where our DFT code's match a calculation with all the electrons."}, "notes": ["A Bader charge is not an oxidation state: in a salt it's usually smaller, and in an alloy it also counts how the atoms share the space.", "Our own script averages the atoms' charges, and gives any maximum of the density on a bond between two like atoms of a non-metal or metalloid to those atoms.", "The values leave out spin–orbit coupling.", "The remaining notes are on the crystal's structure and ground state.", "In our tests on five chlorides and bromides, the gap in r²SCAN with a U was up to 1.5 eV too narrow.", "r²SCAN+U+rVV10 can choose the wrong magnetic order, or give one to a crystal that really has none."], "values": {"mean_charges_e": {"Tl": 0.72, "Sn": 1.37, "V": 1.44, "Br": -0.59}, "mean_basin_volumes_Å3": {"Tl": 32.5, "Sn": 19.7, "V": 11.6, "Br": 38.0}}, "structure": {"cell": {"a": 7.047, "c": 6.931}, "sites": [["Tl", "1a", 0, 0, 0], ["Sn", "1d", "1/3", "2/3", 0.5], ["V", "1f", "2/3", "1/3", 0.5], ["Br", "6l", 0.3789, 0.022, 0.7211]], "relaxed_in": "r²SCAN+U+rVV10 (U = 1 eV on V)", "starting_structure": "a calculated one from the Alexandria database"}, "ground_state": {"method": "r²SCAN+U+rVV10", "program": "our DFT code", "energy_above_hull_meV_per_atom": 66, "magnetic_order": "antiferromagnetic"}, "notes_on_the_results": {"notes": ["The basins leave out 2% of the cell, where the density is under 0.001 electrons per bohr³."]}, "run_times": {"this_property": ["Our DFT code, r²SCAN+U+rVV10 single point with Bader charges (18 atoms, 75 k-points, spin-polarised): 46 s on 16 vCPUs (Intel Xeon)."]}}